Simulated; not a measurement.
{"formula": "NiCu3Ga", "space_group": "Cmcm", "property": "relaxed structure and formation energy", "method": {"name": "r²SCAN", "program": "dft", "known_error": "On alloys and other crystals with few anions or none in our tests, it missed measured formation enthalpies by 0.05 eV per atom and volumes by 1.5% on average. Its competing phases and elements may have used any of our builds. Put on one zero, their energies agreed within 0.13 meV per atom in nine of ten, but about one magnetic run in fifty ended in another state."}, "notes": ["A learned potential took the relaxation's first steps, and DFT finished it. No distortion of lower symmetry was looked for, except any that an order of spins or orbitals brings, so the crystal may be unstable against one.", "The hull is built from a list of measured and predicted phases of these elements, in the same method. Most of those were relaxed by a learned potential and then loosely by DFT, which in a few left the potential's cell as it was.", "In our tests the cohesive energies of 22 transition metals missed by 0.4 eV per atom on average, and a compound carries its elements' errors in proportion.", "The states at the Fermi level are averaged over about 0.1 eV.", "A label such as Cu1 counts that element's sites, in the structure's order.", "The formation energy is relative to ferromagnetic fcc Ni, fcc Cu and α-Ga.", "Our list of phases has no other structure of this formula, so none was compared."], "values": {"formation_energy_eV_per_atom": -0.054, "energy_above_hull_meV_per_atom": 107, "cohesive_energy_eV_per_atom": 3.89, "band_gap_eV": 0.0, "states_at_fermi_level_per_eV_per_atom": 0.36, "unenhanced_sommerfeld_coefficient_mJ_per_K2_per_mol_of_atoms": 0.86, "density_g_per_cm3": 8.88, "volume_Å3_per_atom": 11.93, "magnetic_order": "none", "dimensions_of_bonding": 3, "is_polar": false, "nearest_neighbours_Å": {"Cu–Cu": 2.44, "Ni–Cu": 2.44, "Ni–Ga": 2.46}, "neighbours": {"Ni": "8 Cu (2 at 2.44 and 6 at 2.62 Å) and 3 Ga (2 at 2.46 and 1 at 2.54 Å)", "Cu1": "2 Ni at 2.44 Å, 6 Cu (2 at 2.46, 2 at 2.51 and 2 at 2.54 Å) and 2 Ga at 2.48 Å", "Cu2": "6 Cu at 2.44 to 2.54 Å, 3 Ga (1 at 2.56 and 2 at 2.61 Å) and 3 Ni at 2.62 Å [anticuboctahedron]", "Ga": "3 Ni (2 at 2.46 and 1 at 2.54 Å) and 8 Cu (2 at 2.48, 2 at 2.56 and 4 at 2.61 Å)"}, "shortest_distances_of_other_pairs_Å": {"Ni–Ni": 3.5, "Ga–Ga": 3.58}, "lowest_mixture_of_other_formulas": [{"formula": "Cu", "share_of_atoms": 0.6}, {"formula": "NiGa", "space_group": "P6/mmm", "share_of_atoms": 0.4, "formation_energy_eV_per_atom": -0.402, "structure_is_by_analogy": true}], "energy_above_that_mixture_meV_per_atom": 107}, "structure": {"cell": {"a": 4.212, "b": 11.506, "c": 4.923}, "sites": [["Ni", "4c", 0, 0.1083, 0.25], ["Cu", "4c", 0, 0.5008, 0.25], ["Cu", "8f", 0, 0.3085, 0.5021], ["Ga", "4c", 0, 0.8873, 0.25]], "relaxed_in": "r²SCAN", "before_relaxation": {"source": "a calculated one from the Alexandria database", "space_group": "Cmcm", "cell": {"a": 4.272, "b": 11.628, "c": 4.997}, "sites": [["Ni", "4c", 0, 0.1094, 0.25], ["Cu", "4c", 0, 0.5013, 0.25], ["Cu", "8f", 0, 0.3088, 0.5021], ["Ga", "4c", 0, 0.8879, 0.25]]}}, "notes_on_the_results": {"notes": ["The NiGa in the mixture lies 41 meV per atom below a measured form, which is in space group Pm-3m (COD 1523760).", "No lower state came from starting with parallel or opposed spins."]}, "run_times": {"relaxation_and_ground_state": ["The learned potential PET-OMat, first guess at the structure, which DFT may not use (10 atoms): 18 s on 4 vCPUs (Intel Xeon).", "r²SCAN single point, 8 runs (10 atoms): from 16 s (270 k-points, light settings) to 85 s (270 k-points, spin-polarised, light settings) on 4 vCPUs (Intel Xeon), summing to 4.5 min.", "r²SCAN single point, 4 runs (20 atoms, 144 k-points, spin-polarised, light settings): 21 to 29 s each on 16 vCPUs (Intel Xeon), summing to 1.7 min.", "r²SCAN relaxation, 2 runs (10 atoms): 16 s (320 k-points, 6 steps) and 27 s (756 k-points, 4 steps) on 16 vCPUs (Intel Xeon).", "r²SCAN single point with band energies (10 atoms, 420 k-points, bands at 302 k-points): 9 s on 16 vCPUs (AMD EPYC).", "Together these used 60 vCPU-minutes."]}}